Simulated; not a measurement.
{"formula": "Mg14ZnCrO16", "space_group": "Pmmm", "property": "band gap", "method": {"name": "HSE06, without phonons or spin–orbit coupling", "program": "dft", "known_error": "In our tests on 44 magnetic insulators of 3d metals, HSE06 missed the measured gap, mostly an edge of absorption, by 0.7 eV on average, and was usually too wide."}, "notes": ["Whether the gap is direct is left open, since the calculated cell is nearly 16 copies of a smaller one, whose bands it folds together.", "HSE06 can hold up moments and open a false gap in a compound that is really a metal, as many with one d electron or a mixed valence are.", "The remaining notes are on the crystal's structure and ground state.", "r²SCAN+U can choose the wrong magnetic order, or give one to a crystal that really has none."], "caution": "The crystal's structure or ground state is in some doubt; see the notes after the results.", "structure": {"cell": {"a": 4.216, "b": 8.398, "c": 8.52}, "sites": [["Mg", "1a", 0, 0, 0], ["Mg", "1c", 0, 0, 0.5], ["Mg", "2o", 0.5, 0.2499, 0], ["Mg", "2p", 0.5, 0.25, 0.5], ["Mg", "2s", 0.5, 0, 0.2497], ["Mg", "2t", 0.5, 0.5, 0.2459], ["Mg", "4u", 0, 0.2507, 0.2472], ["Zn", "1e", 0, 0.5, 0], ["Cr", "1g", 0, 0.5, 0.5], ["O", "1b", 0.5, 0, 0], ["O", "1d", 0.5, 0, 0.5], ["O", "1f", 0.5, 0.5, 0], ["O", "1h", 0.5, 0.5, 0.5], ["O", "2m", 0, 0.2424, 0], ["O", "2n", 0, 0.2516, 0.5], ["O", "2q", 0, 0, 0.2523], ["O", "2r", 0, 0.5, 0.2383], ["O", "4v", 0.5, 0.2505, 0.2505]], "relaxed_in": "r²SCAN+U (U = 1 eV on Cr)", "starting_structure": "a calculated one from the Materials Project"}, "values": {"band_gap_eV": 2.03, "gap_type": null, "least_direct_gap_eV": null, "sizes_of_the_largest_moments_within_atomic_spheres_μB": {"Cr": 3.17}}, "ground_state": {"method": "r²SCAN+U", "program": "dft", "energy_above_hull_meV_per_atom": 55, "band_gap_eV": 0.57, "magnetic_order": "ferromagnetic", "kind_of_order_is_decided_in_this_method": false}, "notes_on_the_results": {"notes": ["The remaining notes are on the crystal's structure and ground state.", "The magnetic order is undecided, since the lowest states are too close to rank with confidence.", "The gap depends on the order: in r²SCAN+U and on the same k-points, another state, with opposed spins and no net moment, has a gap that is 0.15 eV wider."]}, "run_times": {"this_property": ["HSE06 single point with band energies (32 atoms, 45 k-points, bands at 8 k-points, spin-polarised): 82 s on 16 vCPUs (AMD EPYC)."]}}